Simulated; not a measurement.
{"formula": "Sm2MgIrO6", "space_group": "P2_1/c", "property": "refractive index and optical absorption", "method": {"name": "r²SCAN by independent particles, moved to HSE06's gap, without excitons, local fields, phonons or spin–orbit coupling", "program": "our DFT code", "known_error": "We have no test on magnets or with 4f electrons held in the core, and in our tests on 54 other crystals with direct gaps over 1.2 eV, it missed the refractive index measured below the gap by 3% on average."}, "notes": ["The shift exceeds the gap that it corrects, so the strength of the absorption near the edge is uncertain. Where that absorption is strong, the index is uncertain too, even at long wavelengths. In a magnet one shift for all transitions is crude, and those within an ion's own shell, which colour many such crystals, are missing. If p, d or f levels of Ir form a band edge, spin–orbit coupling mixes them, which can brighten a weak or forbidden transition, though not one that parity forbids. The 4f electrons of Sm are held in the core, so every transition from or to them is missing, and the real crystal can absorb light below these onsets.", "Spin–orbit coupling, which is left out, may change the gap and this spectrum.", "Spin–orbit coupling, which is left out, may lower the onsets.", "The onsets share the error of HSE06's gap. In our one test on a magnet of a 4d or 5d metal HSE06's gap was about 2 eV wider than the measured one, and in 44 magnetic insulators of 3d metals it missed by 0.7 eV on average.", "The remaining notes are on the crystal's structure and ground state.", "Sm is calculated as trivalent, with its 4f electrons held in the core, so their moment and levels are left out. Its PAW file is pslibrary's, regenerated with an added f projector that was set by agreement with VASP.", "Sm's empty 4f level may really lie below the conduction band, and narrow the gap.", "The ground state's values with spin–orbit coupling are our DFT code's without it, plus the changes that VASP finds in r²SCAN, since our DFT code can't add it with our PAW files that hold 4f electrons in the core.", "The magnetic orders were compared without spin–orbit coupling, which is strong on Ir, and can change which is lowest.", "r²SCAN can choose the wrong magnetic order, or give one to a crystal that really has none."], "caution": "Some of these results are doubtful; see the notes after them.", "values": {"refractive_index_at_long_wavelengths": 2.43, "electronic_permittivity": 5.91, "refractive_index_at_589_nm": 1.25, "refractive_index_at_589_nm_by_polarisation": {"nearly perpendicular to the ab plane": 1.12, "along b": 1.19, "at 8° from a": 1.54}, "birefringence_at_long_wavelengths": 0.226, "birefringence_at_589_nm": 0.417, "abbe_number": null, "onset_of_direct_absorption_at_1_per_μm_eV": 1.52, "onset_above_band_gap_eV": 0.0, "onset_of_direct_absorption_at_10_per_μm_eV": 1.54, "direct_absorption_at_589_nm_per_μm": 12, "efficiency_of_an_ideal_solar_cell_0.5_μm_thick_by_direct_absorption_percent": 25.9}, "structure": {"cell": {"a": 5.386, "b": 5.723, "c": 9.399, "beta": 125.06}, "sites": [["Sm", "4e", 0.27, 0.0689, 0.748], ["Mg", "2a", 0, 0, 0], ["Ir", "2d", 0.5, 0, 0.5], ["O", "4e", 0.1487, 0.0311, 0.2528], ["O", "4e", 0.2473, 0.7011, 0.0547], ["O", "4e", 0.3659, 0.2044, 0.053]], "relaxed_in": "r²SCAN", "starting_structure": "a calculated one from the Materials Project"}, "ground_state": {"method": "r²SCAN", "program": "our DFT code", "energy_above_hull_meV_per_atom": 0, "magnetic_order_without_4f_moments": "antiferromagnetic"}, "notes_on_the_results": {"notes": ["Every transition is moved up by 1.20 eV, which makes the least direct gap 1.52 eV, as in HSE06. That is also its band gap.", "The transition across r²SCAN's least direct gap is weak: its Kane energy 2|p|²/m is 0.02 eV, as a mean over polarisations. Several states lie at each end, and the Kane energy is summed over those at one end. No transition at that point up to 3.0 eV higher has a mean Kane energy of 1 eV. But absorption is strong just above that gap, so the transition across the least direct gap doesn't describe the edge.", "Up to 9 eV, the mean ε₂, smoothed, has peaks of 7.4 at 1.7 eV, 1.1 at 2.5 eV, 2.6 at 3.9 eV and 5.6 at 7.2 eV.", "Light of 589 nm lies above the direct gap, so the index there is the real part of a complex one, which we haven't tested and which can change fast with the wavelength. The mean index rises by 0.2886 from 656 to 486 nm, for an Abbe number of 0.9, which doesn't count, since the crystal absorbs at or near those wavelengths.", "Sunlight (AM1.5G) offers 28.4 mA/cm² above the band gap of 1.52 eV, of which a film 500 nm thick on a mirror, with no reflection at its front, absorbs 23.2. With only the radiative loss of a perfect absorber with that gap, a film's efficiency would be 25.9%. That is as uncertain as the absorption near the edge.", "HSE06 can hold up moments and open a false gap in a compound of a 4d or 5d metal that is really a metal, as many ruthenates and molybdates are.", "The remaining notes are on the crystal's structure and ground state.", "The ground state's band edges weren't searched for again with spin–orbit coupling, so its gap with that may be too wide.", "Without a U, the gap in r²SCAN of a compound with moments on an open d shell can be several times too narrow.", "Spin–orbit coupling takes the ground state's largest spin moment from 0.45 to 0.28 μB, as VASP has it in r²SCAN."]}, "run_times": {"this_property": ["Our DFT code, HSE06 single point with band energies (40 atoms, 18 k-points, bands at 7 k-points, spin-polarised): 16 min on 32 vCPUs (AMD EPYC).", "Our DFT code, r²SCAN single point with independent-particle optics, 2 runs (40 atoms, 96 k-points, spin-polarised): 64 s (1 k-point for the optics, 105 empty bands) and 69 min (168 empty bands) on 16 vCPUs (AMD EPYC).", "Together these used 27 vCPU-hours."]}}